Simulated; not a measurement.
{"title": "SiHCl₃(g) → SiCl₃* + H*, at two neighbouring top atoms (bare Si and bare Si) on otherwise H-covered 4H-SiC(0001)", "sort": "dissociative adsorption", "process": "epitaxy on 4H-SiC from the vapour, or its doping, pretreatment or contamination", "equation": "SiHCl₃(g) → SiCl₃* + H*", "surface": "H-covered 4H-SiC(0001): the face that ends in Si. Each dangling bond bears H, except at the reacting site. The site is two neighbouring top atoms (Si and Si), which are bare. What it costs to uncover a site isn't counted. In the equation, * marks a group on the surface.", "molecules": ["trichlorosilane"], "series": [{"series": "dissociative adsorption, as the reaction changes (crystal: 4H-SiC; face: (0001); cover of the other sites: H; at two neighbouring top atoms (bare Si and bare Si))", "what_changes": "the reaction", "here": "SiHCl₃(g) → SiCl₃* + H*"}, {"series": "dissociative adsorption, as the face changes (reaction: SiHCl₃(g) → SiCl₃* + H*; crystal: 4H-SiC; cover of the other sites: H)", "what_changes": "the face", "here": "(0001), at two neighbouring top atoms (bare Si and bare Si)"}], "method": {"slab": "The slab has 8 atomic layers, and was built at the bulk's r²SCAN+rVV10 lattice constants. Its lowest two layers are held, as is the underside's ending of H. The top's reconstruction and cover were chosen, and weren't tested against others. For this record DFT relaxed all but the 36 held atoms of the slab's 118 (Si₄₈C₄₈H₂₂), in a periodic cell of 10.65 by 10.65 Å at 120° (0.98 nm²) that is 27.5 Å high.", "dft": "Plane-wave PAW DFT in our DFT code, with a cutoff of 510 eV (around which the plane waves fade out), a 2×2 mesh of k-points shifted from Γ by 0.5 and 0.5 of a step, Gaussian smearing of 0.02 eV and a dipole correction. Each gas is one molecule in a box, at the same cutoff. Structures were converged on r²SCAN+rVV10's own forces, to 0.03 eV/Å unless a doubt says otherwise, by our optimiser, in which a learned potential only chooses the next point. Each energy is then a single point with a search for lower electronic states, magnetic ones included. The values in HSE06-D3(BJ), rev-vdW-DF2, RPBE and ωB97M-V are such single points on r²SCAN+rVV10's structures, and not those methods' own minima or saddles. RPBE has no dispersion term, so can put a state that dispersion binds, as it does a large adsorbed molecule, far too high.", "search": "Paths were searched with the potential PET-MAD (PET-MAD-S 1.6, learned from r²SCAN without spin), with D3(BJ) added. From 2 choices of reacting atoms it relaxed 286 poses with the bonds half made, tried to climb from 6 of them to saddles, and drove the bonds from 78 other starts, and found 2 paths, repeats included. One of the lowest paths was then tried in DFT. Each saddle has a negative curvature in DFT, and was followed down on both sides. A lower path, or another reaction altogether, may exist. Any barrier between the gas and the path's start wasn't searched for in DFT.", "zero_point_terms": "They are harmonic, from the vibrations of 17 atoms at and around the reacting bonds, with all the others held. Each is for r²SCAN+rVV10's own states, and needn't suit a method whose value is between others.", "warnings": "The optimiser's points go through the program's interface for dynamics, which can warn of a trajectory's energy whenever the search jumps to an unrelated structure. A real change of electronic state at a given structure shows against its single point, and is then listed as a doubt."}, "known_errors": ["This sort of step missed our check against measurements. Against 3 measured activation energies of hydrides' and HCl's sticking on Si(001) and Ge(001), with zero-point terms added and the lowest of our mechanisms for each, r²SCAN+rVV10 was off by 0.33 eV on average (98% of their mean size), and too low in each. On the same structures the error was 0.26 eV (77%) in HSE06-D3(BJ), 0.21 eV (62%) in rev-vdW-DF2, 0.19 eV (57%) in RPBE. An apparent activation energy of sticking is only a rough measure of the saddle's energy from the gas.", "In 94 random steps of this kind, a second search with two to four times the tries found a path more than 0.1 eV lower, or one with no barrier, in 6, where barriers averaged 1.0 eV. Six slower ones hadn't ended, and neither search can find a mechanism that wasn't among its routes.", "On our structures, mostly of non-metals, VASP's single points repeated 133 of r²SCAN+rVV10's barriers to 0.008 eV on average (1% of their mean size), and 159 reaction energies to 0.012 eV (1%). A finer k-mesh moved such values by under 0.01 eV on average (under 1%), and by 0.17 eV at most.", "Energies are electronic ones, extrapolated to no smearing, with no zero-point, thermal or entropy terms and no spin–orbit coupling. They hold for this slab and coverage, and the slab's size wasn't varied for this case."], "doubts": ["Some of these results are doubtful; see the notes after them."], "reacting_bonds": {"site_and_mechanism": "SiCl₃ goes to a surface Si atom and H to the other", "bonds_to_form": ["Si119–Si1", "H123–Si5"], "bonds_to_break": ["Si119–H123"]}, "outcome": "One saddle was found on the path.", "values": [{"quantity": "barrier", "definition": "The energy of the saddle less that of the path's start.", "eV": {"r²SCAN+rVV10": 0.08, "HSE06-D3(BJ)": 0.03, "rev-vdW-DF2": -0.05, "RPBE": 0.2, "ωB97M-V": 0.14}, "agreement": "The slab's 4 methods with dispersion disagree on the sign, and span 0.19 eV.", "zero_point_term_to_add_eV": {"r²SCAN+rVV10": -0.07}}, {"quantity": "saddle's energy from the gas", "definition": "The energy of the saddle less that of the reactants apart. It's negative where the saddle lies below the gas's level.", "eV": {"r²SCAN+rVV10": -0.22, "HSE06-D3(BJ)": -0.46, "rev-vdW-DF2": -0.39, "RPBE": 0.38, "ωB97M-V": -0.22}, "agreement": "The slab's 4 methods with dispersion agree on the sign, and span 0.24 eV, or 109% of r²SCAN+rVV10's value. RPBE, without dispersion, has the opposite sign to r²SCAN+rVV10.", "zero_point_term_to_add_eV": {"r²SCAN+rVV10": -0.07}}, {"quantity": "reverse barrier", "definition": "The energy of the saddle less that of the path's end.", "eV": {"r²SCAN+rVV10": 2.43, "HSE06-D3(BJ)": 2.68, "rev-vdW-DF2": 2.34, "RPBE": 2.08, "ωB97M-V": 2.94}, "agreement": "The slab's 4 methods with dispersion span 0.60 eV, or 25% of r²SCAN+rVV10's value.", "zero_point_term_to_add_eV": {"r²SCAN+rVV10": -0.11}}, {"quantity": "largest rise", "definition": "Each method's own largest rise from one state to a later one, between the reactants and the products, among the states that it calculated. In r²SCAN+rVV10 it's from the path's start to the saddle.", "eV": {"r²SCAN+rVV10": 0.08, "HSE06-D3(BJ)": 0.03, "rev-vdW-DF2": 0.0, "RPBE": 0.38, "ωB97M-V": 0.14}, "agreement": "The slab's 4 methods with dispersion span 0.14 eV.", "zero_point_term_to_add_eV": {"r²SCAN+rVV10": -0.07}}, {"quantity": "adsorption energy", "definition": "The energy of the path's start less that of the reactants apart. It's negative where the gas binds, before it reacts. Only places near the reacting sites were searched.", "eV": {"r²SCAN+rVV10": -0.3, "HSE06-D3(BJ)": -0.49, "rev-vdW-DF2": -0.34, "RPBE": 0.19, "ωB97M-V": -0.36}, "agreement": "The slab's 4 methods with dispersion agree on the sign, and span 0.19 eV, or 63% of r²SCAN+rVV10's value. RPBE, without dispersion, has the opposite sign to r²SCAN+rVV10.", "zero_point_term_to_add_eV": {"r²SCAN+rVV10": 0.0}}, {"quantity": "reaction energy", "definition": "The energy of the path's end less that of the reactants apart. It's negative where the step releases energy. The product is the minimum in which this path ends, and may not be the lowest.", "eV": {"r²SCAN+rVV10": -2.65, "HSE06-D3(BJ)": -3.14, "rev-vdW-DF2": -2.73, "RPBE": -1.7, "ωB97M-V": -3.16}, "agreement": "The slab's 4 methods with dispersion agree on the sign, and span 0.51 eV, or 19% of r²SCAN+rVV10's value. RPBE, without dispersion, has the same sign as r²SCAN+rVV10.", "zero_point_term_to_add_eV": {"r²SCAN+rVV10": 0.04}}], "rate_constants": {"about": "log₁₀ of rates in s⁻¹ over one saddle at one site, by harmonic transition-state theory. Each takes its method's energies, and r²SCAN+rVV10's quantum vibrations of the atoms that the zero-point terms cover, with those under 50 cm⁻¹ raised to that. The spread is that of the methods with dispersion. It isn't the whole error, since tunnelling, other paths, anharmonic motion and the other atoms' entropy are left out. None is given where a barrier is too low for the theory, or from a molecule that the method binds by under 3kT. They haven't been checked against measurements, and aren't rates of growth or etching.", "tables": [{"of": "From the gas over the saddle. It's for a free site and an ideal gas at 1 Torr, and holds while adsorbed molecules mostly desorb again. None is given where they would mostly fill the site.", "rates": [{"celsius": 1100, "log10_per_second": {"r²SCAN+rVV10": 2.9, "HSE06-D3(BJ)": 3.8, "rev-vdW-DF2": 3.5, "RPBE": 0.7, "ωB97M-V": 2.9}, "spread_in_decades": 0.9}, {"celsius": 1350, "log10_per_second": {"r²SCAN+rVV10": 2.9, "HSE06-D3(BJ)": 3.6, "rev-vdW-DF2": 3.4, "RPBE": 1.0, "ωB97M-V": 2.9}, "spread_in_decades": 0.7}, {"celsius": 1600, "log10_per_second": {"r²SCAN+rVV10": 2.9, "HSE06-D3(BJ)": 3.6, "rev-vdW-DF2": 3.4, "RPBE": 1.3, "ωB97M-V": 2.9}, "spread_in_decades": 0.7}]}, {"of": "From the path's start over the saddle. The molecule can desorb instead, so this doesn't rank gases by how readily they react.", "rates": [{"celsius": 1100, "log10_per_second": {"r²SCAN+rVV10": null, "HSE06-D3(BJ)": null, "rev-vdW-DF2": null, "RPBE": null, "ωB97M-V": 12.2}}]}, {"of": "Backwards from the path's end over the saddle.", "rates": [{"celsius": 1100, "log10_per_second": {"r²SCAN+rVV10": 5.4, "HSE06-D3(BJ)": 4.5, "rev-vdW-DF2": 5.7, "RPBE": 6.7, "ωB97M-V": 3.5}, "spread_in_decades": 2.2}, {"celsius": 1350, "log10_per_second": {"r²SCAN+rVV10": 6.7, "HSE06-D3(BJ)": 6.0, "rev-vdW-DF2": 7.0, "RPBE": 7.8, "ωB97M-V": 5.2}, "spread_in_decades": 1.8}, {"celsius": 1600, "log10_per_second": {"r²SCAN+rVV10": 7.7, "HSE06-D3(BJ)": 7.1, "rev-vdW-DF2": 8.0, "RPBE": 8.7, "ωB97M-V": 6.4}, "spread_in_decades": 1.6}]}]}, "states": {"about": "All of these are r²SCAN+rVV10's, unless a key names another method. An atom's number is its place in the cell, and a bonded neighbour is any atom within about 1.3 times the sum of the covalent radii, which at a saddle can be a mere contact. Energies count from the surface before the step, with any arriving gas far away. An imaginary wavenumber is from DFT's curvature along a direction that the optimiser's model gave, so its size is a lower limit. Stiff vibrations are the harmonic ones above 1300 cm⁻¹, of the atoms around the reacting bonds alone. Atoms' moments are Hirshfeld's. A slab's gap and edges are those of the whole thin slab at its k-points, surface states and underside included, so they aren't the material's own. Those points omit Γ, so they can overstate even the slab's gap, and serve only to compare states. Where a molecule has no bound empty level, its LUMO is a state of its box. The dipole is the whole cell's, and is positive where its positive end is on top.", "in_order": [{"state": "the surface before the step", "is": "a minimum", "bonded_neighbours_Å": {"Si1": "C23 1.88, C15 1.88, C13 1.88", "Si5": "C19 1.88, C15 1.88, C18 1.88"}, "bader_charges_e": {"Si1": 2.16, "Si5": 2.16}, "moments_muB": {"cell": -2.0, "Si1": -0.61, "Si5": -0.61, "C15": -0.11}, "gap_eV": {"r²SCAN+rVV10": 1.67, "HSE06-D3(BJ)": 2.09}, "band_edges_from_the_vacuum_eV": {"r²SCAN+rVV10": {"highest_filled": -5.28, "lowest_empty": -3.61}, "HSE06-D3(BJ)": {"highest_filled": -5.52, "lowest_empty": -3.43}}, "dipole_e_Å": -1.01}, {"state": "the arriving gas", "is": "a molecule of SiHCl₃", "lengths_Å": {"Si119–H123": 1.47}, "stiff_vibrations_per_cm": [2303], "bonded_neighbours_Å": {"Si119": "H123 1.47, Cl122 2.03, Cl120 2.03, Cl121 2.03", "H123": "Si119 1.47"}, "bader_charges_e": {"Si119": 2.97, "H123": -0.66}, "homo_lumo_gap_eV": {"r²SCAN+rVV10": 7.45, "HSE06-D3(BJ)": 8.21}}, {"state": "the path's start", "is": "a minimum", "energy_eV": -0.3, "lengths_Å": {"Si119–Si1": 4.0, "H123–Si5": 2.67, "Si119–H123": 1.48}, "stiff_vibrations_per_cm": [2201], "bonded_neighbours_Å": {"Si1": "C23 1.88, C15 1.88, C13 1.88", "Si5": "C19 1.87, C15 1.88, C18 1.88", "Si119": "H123 1.48, Cl120 2.03, Cl122 2.03, Cl121 2.03", "H123": "Si119 1.48"}, "bader_charges_e": {"Si1": 2.17, "Si5": 2.18, "Si119": 2.95, "H123": -0.68, "sum over the atoms from the gas": -0.04}, "moments_muB": {"cell": 0.0, "Si1": -0.53, "Si5": 0.52}, "gap_eV": {"r²SCAN+rVV10": 1.68, "HSE06-D3(BJ)": 2.09}, "dipole_e_Å": -1.1}, {"state": "the saddle", "is": "a saddle", "energy_eV": -0.22, "lengths_Å": {"Si119–Si1": 3.58, "H123–Si5": 2.01, "Si119–H123": 1.56}, "angles_deg": {"H123–Si119–Si1": 47, "Si119–H123–Si5": 171}, "imaginary_wavenumber_per_cm": 383, "stiff_vibrations_per_cm": [1537], "bonded_neighbours_Å": {"Si1": "C15 1.87, C23 1.88, C13 1.88", "Si5": "C15 1.87, C19 1.87, C18 1.88", "Si119": "H123 1.56, Cl120 2.04, Cl122 2.04, Cl121 2.04", "H123": "Si119 1.56"}, "bader_charges_e": {"Si1": 2.17, "Si5": 2.27, "Si119": 2.8, "H123": -0.64, "sum over the atoms from the gas": -0.15}, "moments_muB": {"cell": 0.0, "Si1": -0.44, "Si5": 0.34}, "gap_eV": {"r²SCAN+rVV10": 1.42, "HSE06-D3(BJ)": 1.79}, "dipole_e_Å": -1.17}, {"state": "the path's end", "is": "a minimum", "energy_eV": -2.65, "lengths_Å": {"Si119–Si1": 2.51, "H123–Si5": 1.48, "Si119–H123": 3.36}, "stiff_vibrations_per_cm": [2231], "bonded_neighbours_Å": {"Si1": "C13 1.89, C23 1.89, C15 1.89, Si119 2.51", "Si5": "H123 1.48, C19 1.87, C18 1.88, C15 1.89", "Si119": "Cl122 2.05, Cl120 2.05, Cl121 2.05, Si1 2.51", "H123": "Si5 1.48"}, "bader_charges_e": {"Si1": 2.33, "Si5": 2.86, "Si119": 2.05, "H123": -0.69, "sum over the atoms from the gas": -0.92}, "gap_eV": {"r²SCAN+rVV10": 3.1, "HSE06-D3(BJ)": 3.71}, "dipole_e_Å": -1.2}]}, "structures": {"about": "Positions in Å of the reacting groups and the atoms that hold them, with the vacuum along +z. The slab is periodic in its plane, so two bonded atoms may be printed a cell apart. The minima and saddles are r²SCAN+rVV10's.", "the path's start": "Si1 1.77 -0.01 15.22; Si5 1.77 3.09 15.21; C13 3.56 0.00 14.63; C15 0.89 1.54 14.64; C18 3.56 3.08 14.63; C19 0.88 4.63 14.62; C23 0.88 -1.55 14.62; Si119 1.57 1.47 18.92; Cl120 3.37 1.73 19.83; Cl121 0.89 -0.41 19.29; Cl122 0.23 2.83 19.62; H123 1.74 1.67 17.47", "the saddle": "Si1 1.77 0.00 15.22; Si5 1.77 3.08 15.21; C13 3.56 0.00 14.63; C15 0.89 1.54 14.62; C18 3.56 3.07 14.63; C19 0.88 4.62 14.62; C23 0.88 -1.55 14.63; Si119 1.65 1.58 18.43; Cl120 3.44 1.95 19.33; Cl121 1.06 -0.31 18.94; Cl122 0.28 2.88 19.21; H123 1.79 2.13 16.98", "the path's end": "Si1 1.78 0.00 15.34; Si5 1.79 3.10 15.24; C13 3.55 0.00 14.68; C15 0.89 1.54 14.68; C18 3.55 3.08 14.60; C19 0.89 4.62 14.61; C23 0.89 -1.54 14.68; Si119 1.78 0.00 17.85; Cl120 3.64 0.00 18.70; Cl121 0.85 -1.63 18.70; Cl122 0.83 1.61 18.70; H123 1.85 3.16 16.72"}, "notes_on_the_results": {"doubts": ["One of the potential's lowest adsorbed complexes reacted as DFT relaxed it, by this step or another, so there may be a way with no barrier, or a deeper well before the saddle.", "The total spin changes between the reactants apart and the path's start. The crossing between the spin states wasn't calculated, and may lie higher or slow the step.", "The program warned of the electronic state or energy of the surface before the step (changed order).", "The program warned of the electronic state or energy of the path's start (changed order).", "The program warned of the electronic state or energy of the saddle (changed order)."]}, "run_times": ["relaxations with the learned potential PET-MAD and D3(BJ) (118 atoms): 30 s on 8 vCPUs (Intel Xeon).", "r²SCAN+rVV10 relaxation in our DFT code, with the learned potential PET-MAD choosing the steps, 11 runs (118 to 123 atoms): 122 to 2,096 s each on 16 vCPUs (AMD EPYC, Intel Xeon).", "r²SCAN+rVV10 single point in our DFT code, with a search for lower electronic states, 14 runs (118 to 123 atoms): 111 to 474 s each on 16 vCPUs (AMD EPYC, AMD EPYC 9755, Intel Xeon).", "search for the step's paths with the learned potential PET-MAD and D3(BJ), 2 runs (123 atoms): 5,025 to 10,923 s each on 16 vCPUs (AMD EPYC).", "search for the lowest product with the learned potential PET-MAD and D3(BJ) (123 atoms): 159 s on 16 vCPUs (Intel Xeon).", "r²SCAN+rVV10 relaxation of a molecule in our DFT code, with the learned potential PET-MAD choosing the steps (5 atoms): 15 s on 8 vCPUs (AMD EPYC).", "r²SCAN+rVV10 single point of a molecule in our DFT code, with a search for lower electronic states (5 atoms): 18 s on 8 vCPUs (AMD EPYC).", "rev-vdW-DF2 single point of a molecule in our DFT code, with a search for lower electronic states (5 atoms): 12 s on 8 vCPUs (AMD EPYC).", "RPBE single point of a molecule in our DFT code, with a search for lower electronic states (5 atoms): 7 s on 8 vCPUs (AMD EPYC).", "HSE06-D3(BJ) single point of a molecule in our DFT code, with a search for lower electronic states (5 atoms): 16 s on 8 vCPUs (AMD EPYC).", "ωB97M-V single point of a molecule in our DFT code, with a search for lower electronic states (5 atoms): 86 s on 8 vCPUs (AMD EPYC).", "rev-vdW-DF2 single point in our DFT code, with a search for lower electronic states, 3 runs (118 to 123 atoms): 65 to 92 s each on 16 vCPUs (AMD EPYC, Intel Xeon).", "RPBE single point in our DFT code, with a search for lower electronic states, 3 runs (118 to 123 atoms): 73 to 91 s each on 16 vCPUs (AMD EPYC).", "HSE06-D3(BJ) single point in our DFT code, with a search for lower electronic states (118 atoms): 13 s on one H200.", "ωB97M-V single point in our DFT code, with a search for lower electronic states (118 atoms): 35 s on one H200.", "HSE06-D3(BJ) single point in our DFT code, with a search for lower electronic states, 2 runs (118 to 123 atoms): 232 to 482 s each on 16 vCPUs (AMD EPYC, AMD EPYC 9755).", "ωB97M-V single point in our DFT code, with a search for lower electronic states, 2 runs (118 to 123 atoms): 1,296 to 2,164 s each on 16 vCPUs (AMD EPYC, AMD EPYC 9755).", "r²SCAN+rVV10 force constants by finite differences in our DFT code, 6 runs (118 to 123 atoms): 1,264 to 5,460 s each on 16 vCPUs (AMD EPYC, AMD EPYC 9755, Intel Xeon).", "r²SCAN+rVV10 force constants by finite differences in our DFT code (5 atoms): 65 s on 8 vCPUs (AMD EPYC).", "r²SCAN+rVV10 search for saddles and their ends in our DFT code, with the learned potential PET-MAD choosing the steps (123 atoms): 1,199 s on 16 vCPUs (AMD EPYC).", "rev-vdW-DF2 single points on 3 structures in our DFT code, with a search for lower electronic states (123 atoms): 442 s on 16 vCPUs (Intel Xeon).", "RPBE single points on 3 structures in our DFT code, with a search for lower electronic states (123 atoms): 225 s on 16 vCPUs (Intel Xeon).", "HSE06-D3(BJ) single points on 3 structures in our DFT code, with a search for lower electronic states (123 atoms): 2,840 s on 16 vCPUs (Intel Xeon).", "ωB97M-V single points on 3 structures in our DFT code, with a search for lower electronic states (123 atoms): 9,329 s on 16 vCPUs (Intel Xeon)."]}